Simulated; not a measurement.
{"formula": "Bi3Mn4O12(NO3)", "space_group": "P312", "property": "Bader charges", "method": {"name": "r²SCAN+U+rVV10 (U = 1.7 eV on Mn), with Bader's analysis of the density", "program": "our DFT code", "known_error": "In our tests on over 100 crystals, our DFT code's and VASP's mean charges of an element differed by 0.01 e in the median, and by about 0.3 e at most, in perchlorates, where our DFT code's match a calculation with all the electrons."}, "notes": ["Sites are numbered by element in the order of the structure's list, and are given only where an element's atoms differ by 0.05 e or more.", "A Bader charge is not an oxidation state: in a salt it's usually smaller, and in an alloy it also counts how the atoms share the space.", "Our own script averages the atoms' charges, and gives any maximum of the density on a bond between two like atoms of a non-metal or metalloid to those atoms.", "The values leave out spin–orbit coupling.", "The remaining notes are on the crystal's structure and ground state.", "In our tests on oxides, the gap in r²SCAN with a U missed measured ones by 0.5 eV on average, and was about as often too wide as too narrow.", "With spin–orbit coupling a gap in r²SCAN+U+rVV10 is usually too narrow, so it needn't be nearer the real one than the gap without.", "r²SCAN+U+rVV10 can choose the wrong magnetic order, or give one to a crystal that really has none."], "caution": "The crystal's structure or ground state is in some doubt; see the notes after the results.", "structure": {"cell": {"a": 4.961, "c": 13.037}, "sites": [["Bi", "1a", 0, 0, 0], ["Bi", "2g", 0, 0, 0.3565], ["Mn", "2h", "1/3", "2/3", 0.1862], ["Mn", "2i", "2/3", "1/3", 0.1866], ["N", "1d", "1/3", "2/3", 0.5], ["O", "3k", 0.4792, 0.5208, 0.5], ["O", "6l", 0.0008, 0.3634, 0.7297], ["O", "6l", 0.3762, 0.0003, 0.1093]], "relaxed_in": "r²SCAN+U+rVV10 (U = 1.7 eV on Mn)", "starting_structure": "a calculated one from the Open Quantum Materials Database"}, "values": {"mean_charges_e": {"Bi": 2.04, "Mn": 2.02, "N": 0.85, "O": -1.0}, "charges_of_unlike_sites_e": {"Bi1": 2.15, "Bi2": 1.99, "O1": -0.57, "O2": -1.15, "O3": -1.07}, "mean_basin_volumes_Å3": {"Bi": 18.8, "Mn": 6.5, "N": 5.5, "O": 12.7}}, "ground_state": {"method": "r²SCAN+U+rVV10", "program": "our DFT code", "energy_above_hull_meV_per_atom": 0, "magnetic_order": "antiferromagnetic"}, "notes_on_the_results": {"notes": ["The remaining notes are on the crystal's structure and ground state.", "In rougher runs, whose k-points may differ, another magnetic order lies only 2.8 meV per Mn above the one that is given, and has a gap in r²SCAN+U+rVV10 that is about 0.4 eV wider.", "The ground state's band edges weren't searched for again with spin–orbit coupling, so its gap with that may be too wide."]}, "run_times": {"this_property": ["Our DFT code, r²SCAN+U+rVV10 single point with Bader charges (46 atoms, 128 k-points, spin-polarised): 4.8 min on 16 vCPUs (AMD EPYC)."]}}